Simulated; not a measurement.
{"film": "amorphous In–Ga–Zn oxide (In:Ga:Zn = 3:1:1)", "defect": "one H in an oxygen vacancy", "method": "Plane-wave PAW DFT in VASP 6.6.1, with the potentials In_d, Ga_d_GW, Zn, O and H, at 450 eV, in a periodic amorphous cell of about 72 metal atoms, made self-consistent at the one k-point (¼, ¼, ¼). Each run begins with a rough one in PBEsol, which in a charged cell gives a BRMIX warning, as it starts from neutral atoms. Every run is a single point at a structure that r²SCAN relaxed in our DFT code, in a cell that a learned potential had quenched. A defect's structure is a minimum from a search about one site. It needn't be the lowest there, nor its charge the stable one. The cell has one defect for about 100 O, and a uniform background cancels any charge. Its O are matched to the perfect film's by the least movement, which also names any vacant site, and a distance from the defect is from the nearest of that site and its H. r²SCAN and LAK are meta-GGAs, and HSE06 is a screened hybrid. A shift is a core electron's binding energy, as XPS sees it, less its element's mean in the perfect cell. An initial-state shift has no hole, and is that of the depth of r²SCAN's 1s level, for the metals too. A shift with the hole comes from the cost in total energy of taking an electron from one atom's O 1s, In 3d, Ga 2p or Zn 2p shell and out of the cell, while the valence electrons relax, without spin, and the atoms and the other core electrons are held. That cost less the 1s level's depth is set against its mean over eight O, or two atoms of that metal, drawn at random from the perfect cell, and the difference is added to the initial-state shift. A defect's cell is aligned with the perfect one on the levels of the half of the atoms that lie furthest from the defect. The atoms described are any hydroxyl's O, the nearest metal to any H on metal and, where electrons are trapped, the nearby metal or pair of metals whose spheres gain most s electrons in r²SCAN. Beside an H, those must also match the metals that hold the electrons in our DFT code. If that leaves no O or no metal, the most changed one is added, which is that within 4 Å whose 1s level the defect moves most, up or down. In, Ga and Zn count as bonded to O within 2.65, 2.35 and 2.5 Å, and to H within 2.45, 2.2 and 2.25, and H to O within 1.3.", "film's_making": "The film is modelled by 8 cubic, periodic and stoichiometric cells of 168 atoms, with no surface and no hydrogen of their own. A learned potential cooled each from a melt, at 10 K/ps from 1,900 to 700 K, at no pressure. r²SCAN relaxed the cells to zero pressure, though a cube keeps a shear stress of about 1 GPa, and aged them: it put a vacancy (neutral, and +2) or a proton at each O, or a hydride beside each metal atom, relaxed, undid that and relaxed again, and kept any form that was over 0.04 eV lower with no O–O or metal–metal bond. A wider search can still find lower ones. A sputtered or ALD film isn't made so, and its structure may differ.", "known_errors": "An initial-state shift can have the wrong sign beside a defect: in our first 450 or so defects, r²SCAN's hole added 0.4 to 1.0 eV at a hydroxyl, and took 0.3 to 1.0 eV from a metal with trapped electrons, 0.2 ± 0.1 from a hydride's metal and 0.1 ± 0.2 from an O beside a vacancy. Beside a charged defect that was alone, with no free carriers, the shifts would be roughly 0.2 eV higher for each positive charge and lower for each negative one, which can be 100% of them, and that isn't added. The few drawn atoms leave the zero of the shifts with a hole unsure by about 0.04 eV, or 8% of a shift of 0.5 eV. In five defects' cells, a cutoff of 600 eV or four k-points moved r²SCAN's shifts by at most 0.01 eV, or 2% of their mean size. Between gases, such shifts were within about 5% of those of PySCF with all electrons, though each metal had only two or three gases. No larger cell was tried, and no second code has repeated a film.", "lab_check": "Against hydroxyls' measured O 1s shifts in eight crystalline hydroxides and oxyhydroxides, r²SCAN's were 14% (0.16 eV) off on average, mostly too small, which passes our bar of 25%. LAK's and HSE06's were 12% off. In amorphous InGaZnO₄, ZnGa₂O₄ and ZnAl₂O₄, seven separations of O 1s from a metal's line, less the same in that metal's own oxide, were 92% (0.23 eV) off in r²SCAN, which misses that bar, though the sources themselves scatter by 0.1 to 0.3 eV. The shifts of metal–metal bonds in GaSe and InSe had the right sign and were 33% too small, but are too few for a test. No shift at a vacancy or a hydride was checked.", "series": "XPS shifts: single H atoms in oxygen vacancies in amorphous In–Ga–Zn oxide (In:Ga:Zn = 3:1:1)", "cell": {"name": "cell 4, site 144", "atoms_with_no_defect": "In42 Ga14 Zn14 O98", "side_Å": 13.01, "film's_density_g/cm³": 6.27}, "charge": "−1", "hydrogen_is": "H on metal", "metals_about_the_vacant_site_in_the_perfect_film": "InZn3", "atoms_within_4_Å_of_the_defect_or_described_below,_by_their_numbers_in_this_cell,_xyz_in_Å": "the vacant site: 2.14 -0.07 0.16; H 167: 0.00 0.00 0.00; Zn 56: 3.43 -0.62 0.84; Ga 47: -1.62 -0.28 -0.72; In 23: 0.77 0.04 1.63; Zn 57: 2.20 -1.31 -1.24; O 116: -2.07 1.39 0.12; O 103: -0.82 -0.71 -2.31; O 92: 2.57 0.14 2.69; O 117: 2.16 2.22 -1.27; Zn 65: 3.82 2.04 -0.23; O 125: 4.87 0.40 -0.03; O 154: 0.71 -2.36 1.28; O 112: -2.43 -1.24 0.63; O 80: 0.53 2.20 1.86; O 150: -0.93 -0.59 2.88; O 139: 3.25 -0.51 -2.81; Zn 64: 4.81 -0.97 -1.60; O 126: 4.27 -2.09 1.84; In 6: -1.27 -2.52 1.94; Zn 68: 3.00 1.40 -2.81; In 8: -2.80 0.41 2.13; In 14: -1.26 3.13 1.07; O 97: 3.65 2.87 1.53; O 102: 1.39 -2.94 -1.95; O 122: -3.22 0.19 -1.83; In 9: 2.47 -3.15 2.31; Zn 69: 4.08 1.62 3.12; O 123: -1.32 -3.61 -0.97; In 31: -0.69 -2.74 -2.82", "about_this_form": ["A wider search in r²SCAN has since found a lower form at this site and charge.", "In r²SCAN this form's highest filled level lies over the conduction edge or within 0.3 eV of it, so in a larger cell the band may take its electrons.", "Its H is bonded as at charge +1, and metals nearby trap the two further electrons. Except in Ga-rich films with no In, such forms nearly always lie over their site's form at +1 in HSE06, even with the Fermi level at the conduction edge."], "atoms": [{"line": "O 1s of atom 103", "is": "the most changed O within 4 Å", "neighbours_(and_how_many_O_each_metal_has)": "Ga at 1.83 Å (4 O), In at 2.09 Å (6 O), In at 2.27 Å (6 O)", "from_the_defect_Å": 2.55, "in_the_perfect_film": "Ga at 1.80 Å (4 O), Zn at 2.03 Å (4 O), In at 2.17 Å (6 O)", "moved_from_there_Å": 0.66, "initial-state_shift_in_r²SCAN_eV": -0.24, "of_which_the_change_from_the_perfect_film_eV": -0.46, "shift_with_the_hole_eV": {"r²SCAN": -0.3, "LAK": -0.33, "HSE06": -0.29}}, {"line": "Ga 2p of atom 47", "is": "the nearest metal to an H on metal", "neighbours": "O at 1.83, 1.84, 1.92 and 2.01 Å; H at 1.79 Å; nearest metal Ga at 2.99 Å", "from_the_defect_Å": 1.79, "in_the_perfect_film": "O at 1.80, 1.82, 1.88 and 1.89 Å; nearest metal Ga at 3.03 Å", "moved_from_there_Å": 0.11, "initial-state_shift_in_r²SCAN_eV": -0.05, "of_which_the_change_from_the_perfect_film_eV": -0.17, "shift_with_the_hole_eV": {"r²SCAN": -0.27, "LAK": -0.3, "HSE06": -0.27}}, {"line": "Zn 2p of atom 57", "is": "a metal with a share of the trapped electrons", "neighbours": "O at 1.96 and 2.06 Å; nearest metal Zn at 2.51 Å", "from_the_defect_Å": 1.87, "in_the_perfect_film": "O at 1.96, 2.03, 2.03 and 2.04 Å; nearest metal Zn at 3.12 Å", "moved_from_there_Å": 0.69, "s_electrons_gained_in_r²SCAN": 0.15, "initial-state_shift_in_r²SCAN_eV": 1.09, "of_which_the_change_from_the_perfect_film_eV": 0.99, "shift_with_the_hole_eV": {"r²SCAN": 0.27, "LAK": 0.23, "HSE06": 0.22}}, {"line": "Zn 2p of atom 56", "is": "a metal with a share of the trapped electrons", "neighbours": "O at 1.96, 1.97 and 2.18 Å; nearest metal Zn at 2.51 Å", "from_the_defect_Å": 1.55, "in_the_perfect_film": "O at 1.91, 1.98, 2.06, 2.11 and 2.25 Å; nearest metal Zn at 2.56 Å", "moved_from_there_Å": 0.66, "s_electrons_gained_in_r²SCAN": 0.1, "initial-state_shift_in_r²SCAN_eV": 0.87, "of_which_the_change_from_the_perfect_film_eV": 0.83, "shift_with_the_hole_eV": {"r²SCAN": 0.01, "LAK": -0.03, "HSE06": -0.06}}], "other_atoms_within_4_Å": {"columns": "the atom (and its neighbours), its distance from the defect in Å, its initial-state shift in r²SCAN, and the change in that from the perfect film, in eV", "rows": ["In 23 (4 O and 1 H, was 5 O) 1.80 0.59 0.16", "O 116 (In2Ga2) 2.50 0.30 -0.34", "O 92 (In2Zn2) 2.57 0.04 0.23", "O 117 (GaZn2) 2.71 0.04 0.26", "Zn 65 (4 O) 2.73 0.25 0.11", "O 125 (InZn3) 2.77 -0.08 0.10", "O 154 (In4) 2.78 0.20 -0.15", "O 112 (In2Ga) 2.80 -0.31 -0.25", "O 80 (In4) 2.93 0.01 -0.15", "O 150 (In3Zn) 3.08 0.33 -0.17", "O 139 (Zn4) 3.21 0.40 0.03", "Zn 64 (4 O) 3.32 0.24 0.26", "O 126 (In2GaZn) 3.38 0.38 -0.01", "In 6 (5 O) 3.42 0.32 -0.05", "Zn 68 (4 O) 3.43 0.36 0.46", "In 8 (6 O) 3.54 -0.21 -0.18", "In 14 (6 O) 3.54 0.08 -0.13", "O 97 (In2Zn2) 3.58 0.07 0.05", "O 102 (In3Zn) 3.64 0.19 0.22", "O 122 (In2Ga2, was In2Ga) 3.71 0.30 -0.34", "In 9 (5 O) 3.77 0.18 0.01", "Zn 69 (5 O) 3.92 -0.22 0.04", "O 123 (In2Ga) 3.96 -0.11 -0.05", "In 31 (6 O) 3.99 -0.04 -0.22"]}, "initial-state_shifts_in_r²SCAN_of_the_cell's_97_O": {"mean_change_from_the_perfect_film_of_the_15_within_4_Å_eV": -0.07, "greatest_eV": {"here": 0.7, "at_the_same_sites_in_the_perfect_film": 0.81}, "number_over_+0.8_eV": {"here": 0, "at_the_same_sites_in_the_perfect_film": 1}}, "rough_addition_to_the_shifts_beside_the_defect_if_it_were_alone,_with_no_background_or_free_carriers,_as_a_point_charge_in_the_film's_calculated_static_permittivity_eV": -0.19, "mean_seconds_for_one_hole_on_16_vCPUs,_with_the_last_two_starting_from_r²SCAN's_orbitals": {"the start in PBEsol": 218, "r²SCAN": 372, "LAK": 496, "HSE06": 2244}, "run_times": ["r²SCAN ground state, with core levels and field gradients, in VASP, 2 runs (168 atoms): 694 to 842 s each on 16 vCPUs (AMD EPYC, Intel Xeon).", "single points with a core hole in r²SCAN, then LAK, then HSE06, in VASP, 4 runs (168 atoms): 3,034 to 3,593 s each on 16 vCPUs (AMD EPYC, Intel Xeon).", "LAK ground state, with core levels and field gradients, in VASP (168 atoms): 671 s on 16 vCPUs (Intel Xeon).", "HSE06 ground state, with core levels and field gradients, in VASP (168 atoms): 2,486 s on 16 vCPUs (Intel Xeon)."]}